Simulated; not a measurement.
{"formula": "Na2Ni2USe4", "space_group": "P-1", "property": "relaxed structure and formation energy", "method": {"name": "r²SCAN", "program": "dft", "known_error": "On compounds of Pa to Cm in our tests, with or without rVV10, it missed over 50 measured formation enthalpies by 0.07 to 0.08 eV per atom and 147 volumes by 2.2% on average. Its competing phases and elements may have used any of our builds. Put on one zero, their energies agreed within 0.13 meV per atom in nine of ten, but about one magnetic run in fifty ended in another state."}, "notes": ["A learned potential took the relaxation's first steps, and DFT finished it. No distortion of lower symmetry was looked for, except any that an order of spins or orbitals brings, so the crystal may be unstable against one.", "The values with spin–orbit coupling rest on a further run, with no atom moved and the spins started along c. All the others leave it out. With Pa to Cm we haven't tested the coupling's effect on the formation energy against measurement, and it can differ much between functionals and between programs.", "The hull is built from a list of measured and predicted phases of these elements, in the same method. Most of those were relaxed by a learned potential and then loosely by DFT, which in a few left the potential's cell as it was.", "In our tests the cohesive energies of 22 transition metals missed by 0.4 eV per atom on average, and a compound carries its elements' errors in proportion.", "In our tests the cohesive energies of Th to Cm missed by up to 1 eV per atom.", "The states at the Fermi level are averaged over about 0.1 eV.", "A label such as Se1 counts that element's sites, in the structure's order.", "The formation energy is relative to bcc Na, ferromagnetic fcc Ni, α-U and trigonal Se.", "Our list of phases has no other structure of this formula, so none was compared.", "A partly filled 5f shell has several states in r²SCAN, and a calculation can end in one that is up to 0.1 eV per atom above the lowest, with another gap and another ranking of the magnetic orders. In our tests, r²SCAN's volumes for metals with moments on uranium ran from 4% too small to 7% too large. An order of the 5f electrons can distort a crystal far more here than it really does: in our tests it strained a cubic one by 3.5%.", "The moments on uranium are the spins alone, without the orbital moment, which opposes the spin and is usually as large or larger. The real moments on uranium, and their order, may be quite different, and in many such metals they vanish.", "Uranium has no stable isotope, so this crystal is radioactive.", "r²SCAN can give a metal moments that are too large, or that the real one lacks, and can choose the wrong order."], "caution": "Some of these results are doubtful; see the notes after them.", "structure": {"cell": {"a": 3.945, "b": 7.483, "c": 7.518, "alpha": 111.42, "beta": 91.55, "gamma": 105.01}, "sites": [["Na", "2i", 0.133, 0.2647, 0.5671], ["Ni", "2i", 0.3403, 0.6184, 0.0024], ["U", "1a", 0, 0, 0], ["Se", "2i", 0.1958, 0.4191, 0.203], ["Se", "2i", 0.489, 0.9572, 0.2507]], "relaxed_in": "r²SCAN", "before_relaxation": {"source": "a calculated one from the Alexandria database", "space_group": "C2/m", "cell": {"a": 14.133, "b": 3.893, "c": 7.476, "beta": 110.75}, "sites": [["Na", "4i", 0.134, 0, 0.5688], ["Ni", "4i", 0.3171, 0, 0.002], ["U", "2a", 0, 0, 0], ["Se", "4i", 0.2074, 0, 0.1963], ["Se", "4i", 0.4811, 0, 0.2546]]}}, "values": {"formation_energy_eV_per_atom": -1.046, "energy_above_hull_meV_per_atom": 81, "cohesive_energy_eV_per_atom": 4.05, "band_gap_eV": 0.0, "states_at_fermi_level_per_eV_per_atom": 0.27, "unenhanced_sommerfeld_coefficient_mJ_per_K2_per_mol_of_atoms": 0.63, "density_g_per_cm3": 6.02, "volume_Å3_per_atom": 21.97, "magnetic_order": "ferrimagnetic", "kind_of_order_is_decided_in_this_method": false, "net_moment_μB_per_formula_unit": 0.0, "formation_energy_with_spin_orbit_eV_per_atom": -1.046, "band_gap_with_spin_orbit_eV": 0.0, "states_at_fermi_level_with_spin_orbit_per_eV_per_atom": 0.3, "dimensions_of_bonding": 3, "is_polar": false, "nearest_neighbours_Å": {"Ni–Ni": 2.42, "Ni–Se": 2.43, "U–Se": 2.82, "Na–Se": 3.0}, "neighbours": {"Na": "7 Se at 3.00 to 3.33 Å and 1 Ni at 3.28 Å", "Ni": "2 Ni at 2.42 and 2.80 Å and 4 Se at 2.43 to 2.48 Å [NiSe₄ tetrahedron, angles 100 to 121°]", "U": "6 Se (4 at 2.82 and 2 at 2.83 Å) [USe₆ octahedron]", "Se1": "3 Ni (1 at 2.43, 1 at 2.46 and 1 at 2.48 Å), 1 U at 2.82 Å and 3 Na (1 at 3.00, 1 at 3.02 and 1 at 3.33 Å)", "Se2": "1 Ni at 2.44 Å, 2 U at 2.82 and 2.83 Å and 4 Na at 3.11 to 3.28 Å"}, "shortest_distances_of_other_pairs_Å": {"Ni–U": 3.33, "Na–Na": 3.56, "Na–U": 3.94, "U–U": 3.94}, "lowest_mixture_of_other_formulas": [{"formula": "Na2USe3", "space_group": "C2/m", "share_of_atoms": 0.667, "formation_energy_eV_per_atom": -1.569, "structure_is_by_analogy": true}, {"formula": "Ni3Se2", "space_group": "R32", "share_of_atoms": 0.278, "formation_energy_eV_per_atom": -0.289, "structure_is_from": "the Materials Project"}, {"formula": "Ni", "share_of_atoms": 0.056}], "energy_above_that_mixture_meV_per_atom": 81}, "notes_on_the_results": {"notes": ["Another order lies about as low in the rougher runs, and the net moment is small, so the kind of order isn't decided.", "The crystal's relaxation began in space group C2/m with 9 atoms in the primitive cell, and didn't keep that symmetry.", "Through its 7 Se, Na shares faces with 3 Na and 1 U, edges with 4 Na, 3 Ni and 1 U, and corners with 7 Ni and 6 U. Through its 4 Se, Ni shares edges with 3 Na, 2 Ni and 2 U, and corners with 7 Na, 2 Ni (Ni–Se–Ni 107°) and 1 U. Through its 6 Se, U shares faces with 2 Na, edges with 2 Na, 4 Ni and 2 U, and corners with 12 Na and 2 Ni.", "Its electrons could fill whole bands, but these overlap the next by at least 0.82 eV. DFT can miss strong correlation in the 5f bands of uranium, so the real states at the Fermi level may be quite different."]}, "run_times": {"relaxation_and_ground_state": ["The learned potential PET-OMat, first guess at the structure, which DFT may not use (9 atoms): 10 s on 4 vCPUs (AMD EPYC).", "r²SCAN single point, 2 runs (9 atoms): 17 s (200 k-points, light settings) and 27 s (60 k-points, spin-polarised) on 4 vCPUs (Intel Xeon).", "r²SCAN single point, 24 runs (spin-polarised): from 9 s (9 atoms, 192 k-points, light settings) to 5.9 min (18 atoms, 320 k-points) on 16 vCPUs (Intel Xeon), summing to 22 min.", "r²SCAN relaxation, 6 runs (spin-polarised): from 2.9 min (9 atoms, 640 k-points, 4 steps) to 32 min (18 atoms, 120 k-points, 12 steps) on 16 vCPUs, summing to 82 min.", "r²SCAN single point with band energies, 2 runs (9 atoms, 480 k-points, spin-polarised): 62 s (bands at 52 k-points) and 88 s (bands at 594 k-points) on 16 vCPUs (Intel Xeon).", "r²SCAN single point with density of states (9 atoms, 128 k-points, 1,024-point k-mesh for the density of states, spin-polarised): 24 s on 16 vCPUs (Intel Xeon).", "r²SCAN+SOC single point with density of states (9 atoms, 128 k-points, 1,024-point k-mesh for the density of states): 5.9 min on 16 vCPUs (Intel Xeon).", "Together these used 30 vCPU-hours."]}}